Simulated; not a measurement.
{"formula": "SrCuF4", "space_group": "I4/mcm", "property": "phonon spectrum", "method": {"name": "harmonic phonons by finite displacements in r²SCAN", "program": "The DFT code for the forces and phonopy 4.13 for the interpolation, with our own scripts for the force constants and sums", "known_error": "In our tests of r²SCAN on magnetic insulators, mostly with a U, the highest optical frequency at Γ, without any longitudinal shift, was typically 1% from the measured one and at worst 35% (17 crystals), and the entropy, which lacks the spins' part, up to 22% too low (4)."}, "notes": ["The force constants are from frozen waves at 4 distinct wavevectors, on a superlattice that is at least 11 Å across.", "The LO–TO splitting is from Born charges and ε∞ found by perturbation theory with PBEsol+U, on the crystal as relaxed in PBEsol+U, with a U of 7 eV on Cu, so the longitudinal modes and the highest frequency are less sure than the rest.", "The optical frequencies at Γ are without the shift of the longitudinal modes.", "The sums over the modes are given whether or not the crystal survives to each temperature, and leave out anharmonicity, thermal expansion and the spins' part.", "An instability between the calculated wavevectors could be missed, as could a weak one to a uniform strain.", "The Debye temperature is that of a Debye spectrum with the same mean frequency, and can lie far from the usual one, which rests on the sound waves.", "The dispersion's lines are in the reciprocal axes of the conventional cell, and run from Γ up to the wave that doubles the primitive cell. A point with * is interpolated, which is least sure for the lowest branches, and can make a real mode imaginary. At ζ = 0 the longitudinal modes have their shift for that direction.", "Wavevectors q are in the reciprocal axes of the conventional cell.", "The remaining notes are on the crystal's structure and ground state.", "r²SCAN can choose the wrong magnetic order, or give one to a crystal that really has none."], "caution": "The crystal's structure or ground state is in some doubt; see the notes after the results.", "structure": {"cell": {"a": 5.66, "c": 10.591}, "sites": [["Sr", "4a", 0, 0, 0.25], ["Cu", "4d", 0, 0.5, 0], ["F", "16l", 0.1697, 0.6697, 0.1241]], "relaxed_in": "r²SCAN", "starting_structure": "a measured one from the Crystallography Open Database"}, "values": {"has_imaginary_modes": false, "highest_frequency_cm-1": 552, "optical_frequencies_at_gamma_cm-1": [76, 76, 104, 104, 110, 115, 151, 151, 180, 180, 180, 207, 210, 212, 234, 234, 243, 247, 248, 248, 259, 270, 295, 295, 309, 372, 372, 467, 468, 477, 477, 494, 498], "highest_longitudinal_frequency_at_gamma_cm-1": 552, "frequencies_at_zone_boundary_cm-1": {"q = (0, 0, 1)": [49, 49, 90, 90, 101, 104, 104, 107, 107, 116, 157, 160, 168, 168, 204, 213, 220, 236, 250, 253, 253, 265, 265, 267, 270, 286, 286, 314, 351, 351, 484, 485, 492, 492, 496, 552], "q = (1/2, 1/2, 0)": [53, 67, 78, 79, 95, 98, 99, 108, 113, 115, 143, 144, 189, 191, 220, 238, 241, 243, 246, 253, 255, 257, 257, 257, 259, 265, 298, 314, 345, 405, 470, 475, 486, 488, 493, 517], "q = (1/2, 0, 1/2)": [72, 72, 85, 85, 91, 91, 111, 111, 135, 135, 147, 147, 167, 167, 218, 218, 229, 229, 240, 240, 255, 255, 265, 265, 271, 271, 314, 314, 373, 373, 470, 470, 490, 490, 512, 512]}, "dispersion_cm-1": {"(ζ, 0, 0)": {"ζ = 0": [0, 0, 0, 76, 76, 104, 110, 115, 116, 151, 165, 180, 180, 180, 207, 210, 212, 234, 234, 243, 247, 248, 259, 261, 270, 295, 309, 347, 372, 372, 467, 468, 477, 494, 498, 523], "ζ = 1/2*": [64, 71, 84, 87, 89, 100, 105, 113, 132, 142, 143, 158, 161, 162, 215, 215, 231, 235, 237, 242, 252, 256, 257, 268, 271, 287, 296, 333, 359, 375, 470, 477, 489, 496, 505, 509], "ζ = 1": [49, 49, 90, 90, 101, 104, 104, 107, 107, 116, 157, 160, 168, 168, 204, 213, 220, 236, 250, 253, 253, 265, 265, 267, 270, 286, 286, 314, 351, 351, 484, 485, 492, 492, 496, 552]}, "(ζ, ζ, 0)": {"ζ = 0": [0, 0, 0, 76, 76, 104, 110, 115, 116, 151, 165, 180, 180, 180, 207, 210, 212, 234, 234, 243, 247, 248, 259, 261, 270, 295, 309, 347, 372, 372, 467, 468, 477, 494, 498, 523], "ζ = 1/4*": [46, 51, 81, 82, 86, 87, 104, 117, 129, 136, 137, 164, 170, 186, 205, 224, 226, 236, 238, 244, 254, 255, 260, 263, 263, 293, 296, 333, 357, 391, 469, 476, 478, 492, 494, 521], "ζ = 1/2": [53, 67, 78, 79, 95, 98, 99, 108, 113, 115, 143, 144, 189, 191, 220, 238, 241, 243, 246, 253, 255, 257, 257, 257, 259, 265, 298, 314, 345, 405, 470, 475, 486, 488, 493, 517]}, "(0, 0, ζ)": {"ζ = 0": [0, 0, 0, 76, 76, 104, 104, 110, 115, 151, 151, 180, 180, 204, 207, 210, 234, 234, 241, 243, 247, 248, 248, 259, 270, 295, 295, 309, 372, 372, 468, 477, 477, 494, 498, 552], "ζ = 1/2*": [34, 34, 81, 81, 87, 99, 99, 108, 113, 135, 135, 173, 173, 203, 205, 212, 220, 238, 244, 244, 252, 257, 257, 265, 270, 290, 290, 312, 361, 361, 473, 485, 485, 495, 496, 552], "ζ = 1": [49, 49, 90, 90, 101, 104, 104, 107, 107, 116, 157, 160, 168, 168, 204, 213, 220, 236, 250, 253, 253, 265, 265, 267, 270, 286, 286, 314, 351, 351, 484, 485, 492, 492, 496, 552]}}, "density_of_states": {"bin_width_cm-1": 40, "percent_of_modes": [1, 7, 17, 9, 6, 12, 20, 6, 2, 4, 0, 6, 10, 1]}, "mean_frequency_cm-1": 246, "mean_frequency_by_element_cm-1": {"Sr": 150, "Cu": 216, "F": 278}, "debye_temperature_of_the_mean_frequency_K": 472, "widest_gap_cm-1": 62, "branch_groups": [{"branches": 30, "range_cm-1": [0, 405], "kinetic_energy_percent": {"F": 64, "Sr": 20, "Cu": 16}}, {"branches": 6, "range_cm-1": [467, 552], "kinetic_energy_percent": {"F": 79, "Cu": 21}}], "zero_point_energy_meV_per_atom": 45.8, "vibrational_free_energy_meV_per_atom": {"50 K": 45, "100 K": 43, "200 K": 29, "298 K": 6, "600 K": -106, "1000 K": -312}, "vibrational_entropy_J_per_K_mol_atoms": {"50 K": 2.4, "100 K": 8.0, "200 K": 18.6, "298 K": 26.8, "600 K": 42.9, "1000 K": 55.4}, "isochoric_heat_capacity_J_per_K_mol_atoms": {"50 K": 4.9, "100 K": 11.6, "200 K": 18.9, "298 K": 21.7, "600 K": 24.0, "1000 K": 24.6}, "isochoric_specific_heat_at_298_K_J_per_g_K": 0.573, "mean_on_site_force_constant_N_per_m": {"Sr": 139, "Cu": 264, "F": 106}, "rms_displacement_along_one_axis_at_298_K_Å": {"Sr": 0.09, "Cu": 0.096, "F": 0.126}, "rms_displacement_along_one_axis_at_0_K_Å": {"Sr": 0.04, "Cu": 0.044, "F": 0.067}, "rms_displacement_by_axis_at_298_K_Å": {"Sr": {"c": 0.094, "perpendicular to c": 0.088}, "Cu": {"c": 0.084, "perpendicular to c": 0.101}, "F": {"c": 0.129, "perpendicular to c": 0.125}}}, "ground_state": {"method": "r²SCAN", "program": "dft", "energy_above_hull_meV_per_atom": 0, "magnetic_order": "antiferromagnetic"}, "notes_on_the_results": {"notes": ["The zone's boundary is listed only where a wave doubles the cell. The softest mode there has 67% of its kinetic energy on F and 33% on Sr, and moves the atoms mostly perpendicular to c. F moves furthest.", "The forces are those of its calculated antiferromagnetic order at 0 K.", "The remaining notes are on the crystal's structure and ground state.", "Learned potentials relaxed some other structures of this formula and put them higher, and DFT didn't calculate them, so one may still be lower.", "Without a U, the gap in r²SCAN of a compound with moments on an open d shell can be several times too narrow."]}, "run_times": {"this_property": ["r²SCAN single point (24 atoms, 64 k-points, spin-polarised): 32 s on 4 vCPUs (AMD EPYC).", "r²SCAN single point, 27 runs (spin-polarised): from 16 s (24 atoms, 64 k-points) to 43 s (48 atoms, 32 k-points) on 16 vCPUs (AMD EPYC), summing to 14 min.", "PBEsol+U single point, 5 runs (24 atoms, spin-polarised): from 7 s (16 k-points, light settings) to 24 s (128 k-points) on 4 vCPUs (AMD EPYC), summing to 71 s.", "PBEsol+U search for the lowest filling of the orbitals, 2 runs (24 atoms, 8 k-points, spin-polarised, light settings): 7 to 15 s each on 4 vCPUs (AMD EPYC).", "PBEsol+U relaxation (24 atoms, 36 k-points, spin-polarised, 5 steps): 10 s on 16 vCPUs (AMD EPYC).", "PBEsol+U single point with band energies, 2 runs (24 atoms, 128 k-points, spin-polarised): 12 s (bands at 12 k-points) and 17 s (bands at 43 k-points) on 16 vCPUs (AMD EPYC).", "PBEsol+U DFPT permittivity and Born charges with their ground state (24 atoms, 36 k-points, spin-polarised): 1.9 min on 16 vCPUs (AMD EPYC).", "phonopy, phonon spectrum and thermal properties from given force constants (12 atoms): 4 s on 4 vCPUs (AMD EPYC).", "phonopy, phonon density of states from given force constants (12 atoms): 3 s on 4 vCPUs (AMD EPYC).", "phonopy, phonon dispersion from given force constants (12 atoms): 2 s on 4 vCPUs (AMD EPYC).", "Together these used 4.6 vCPU-hours."]}}